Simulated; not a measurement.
{"formula": "HfSi", "space_group": "Pnma", "property": "surface energy and work function", "of": {"face": "(2 1 0)", "termination": "Si, with Hf at 0.16 Å beneath it as cut"}, "method": {"name": "r²SCAN on a slab", "program": "dft", "known_error": "In our r²SCAN tests, work functions were 0.2 eV too low on average and up to 0.7 (37 faces of 16 crystals), and five elements' mean surface energies within 21% of measurement; compounds' are untested."}, "notes": ["The surface stress is rough: in our test on one face of a metal, it went from 0.8 to 1.9 N/m with the mesh and the thickness.", "The cut breaks 22.5 Hf–Si (2.70 to 2.88 Å), 15.0 Hf–Hf (3.33 to 3.67 Å) and 3.8 Si–Si (2.45 Å) bonds per nm², for the two new faces together.", "The slab is bare and stoichiometric. A learned potential (PET-OMat) chose its cut and starting positions, from which r²SCAN relaxed it. A reconstruction may have been missed, and no other thickness was tried.", "The values leave out spin–orbit coupling."], "caution": "The crystal's structure or ground state is in some doubt; see the notes after the results.", "structure": {"cell": {"a": 6.872, "b": 3.766, "c": 5.229}, "sites": [["Hf", "4c", 0.1751, 0.25, 0.1256], ["Si", "4c", 0.0433, 0.25, 0.6392]], "relaxed_in": "r²SCAN", "starting_structure": "a measured one from the Crystallography Open Database", "slab": {"atoms": 40, "thickness_A": 12.7, "surface_cell": {"a": 5.23, "b": 10.2, "gamma": 90.0}}}, "values": {"surface_energy_J_per_m2": 1.58, "work_function_eV": 4.16, "tensile_surface_stress_averaged_over_directions_N_per_m": 2.0, "outer_atoms_move_out_from_slab_middle_A": {"Si": 0.11}}, "ground_state": {"method": "r²SCAN", "program": "dft", "energy_above_hull_meV_per_atom": 0, "magnetic_order": "none"}, "notes_on_the_results": {"notes": ["The remaining notes are on the crystal's structure and ground state.", "Learned potentials relaxed some other structures of this formula and put them higher, and DFT didn't calculate them, so one may still be lower."]}, "run_times": {"this_property": ["The learned potential PET-OMat, screening and relaxations of candidate slabs, 3 runs (at most 112 atoms): from 22 s (1 face) to 2.5 min (13 faces) on 16 vCPUs (AMD EPYC), summing to 3.2 min.", "r²SCAN relaxation in a fixed cell, 3 runs (cell with vacuum): from 2.4 min (40 atoms, 28 k-points, 4 steps) to 3.9 min (24 atoms, 60 k-points, 5 steps) on 16 vCPUs (AMD EPYC), summing to 9.2 min.", "r²SCAN single point, 6 runs: from 9 s (8 atoms, 1,560 k-points) to 2.5 min (40 atoms, 66 k-points, cell with vacuum) on 16 vCPUs (AMD EPYC), summing to 3.9 min.", "Together these used 4.3 vCPU-hours.", "These runs were for 3 cuts of its faces together."]}}